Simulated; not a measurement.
{"formula": "Cs4MnAs2Cl12", "space_group": "R-3m", "property": "relaxed structure and formation energy", "method": {"name": "r²SCAN+U+rVV10 (U = 1.7 eV on Mn)", "program": "dft", "known_error": "On oxides and halides with a U in our tests, it missed measured formation enthalpies by 0.03 eV per atom and volumes by 2% on average. Its competing phases and elements may have used any of our builds. Put on one zero, their energies agreed within 0.13 meV per atom in nine of ten, but about one magnetic run in fifty ended in another state."}, "notes": ["A learned potential took the relaxation's first steps, and DFT finished it. No distortion of lower symmetry was looked for, except any that an order of spins or orbitals brings, so the crystal may be unstable against one.", "The hull is built from a list of measured and predicted phases of these elements, in the same method. Most of those were relaxed by a learned potential and then loosely by DFT, which in a few left the potential's cell as it was.", "The energies of the metals with a U, and of O₂, F₂ and Cl₂, each have a shift that is fitted to measured formation enthalpies.", "A label such as Cs1 counts that element's sites, in the structure's order.", "The formation energy is relative to bcc Cs, Mn's fitted energy, grey As and Cl₂'s fitted energy.", "Our list of phases has no other structure of this formula, so none was compared.", "In our tests on five chlorides and bromides, the gap in r²SCAN with a U was up to 1.5 eV too narrow.", "r²SCAN+U+rVV10 can choose the wrong magnetic order, or give one to a crystal that really has none."], "caution": "Some of these results are doubtful; see the notes after them.", "values": {"formation_energy_eV_per_atom": -1.651, "energy_above_hull_meV_per_atom": 2, "band_gap_eV": 2.7, "density_g_per_cm3": 3.52, "volume_Å3_per_atom": 28.86, "magnetic_order": "antiferromagnetic", "kind_of_order_is_decided_in_this_method": false, "net_moment_μB_per_formula_unit": 0.0, "dimensions_of_bonding": 3, "is_polar": false, "nearest_neighbours_Å": {"As–Cl": 2.32, "Mn–Cl": 2.52, "Cs–Cl": 3.54}, "neighbours": {"Cs1": "12 Cl (3 at 3.54 and 9 at 3.66 Å) [CsCl₁₂ cuboctahedron]", "Cs2": "12 Cl (3 at 3.60, 6 at 3.65 and 3 at 3.77 Å) [CsCl₁₂ cuboctahedron]", "Mn": "6 Cl at 2.52 Å [MnCl₆ octahedron]", "As": "6 Cl (3 at 2.32 and 3 at 2.75 Å)", "Cl1": "1 As at 2.32 Å and 4 Cs (3 at 3.66 and 1 at 3.77 Å)", "Cl2": "1 Mn at 2.52 Å, 1 As at 2.75 Å (Mn–Cl–As 177°) and 4 Cs (1 at 3.54, 1 at 3.60 and 2 at 3.65 Å)"}, "lowest_mixture_of_other_formulas": [{"formula": "Cs3As2Cl9", "space_group": "P-3m1", "share_of_atoms": 0.737, "formation_energy_eV_per_atom": -1.535, "structure_is_from": "the Materials Project"}, {"formula": "CsMnCl3", "space_group": "R-3m", "share_of_atoms": 0.263, "formation_energy_eV_per_atom": -1.982, "structure_is_from": "the Materials Project"}], "energy_above_that_mixture_meV_per_atom": 2}, "structure": {"cell": {"a": 7.303, "c": 35.617}, "sites": [["Cs", "6c", 0, 0, 0.1222], ["Cs", "6c", 0, 0, 0.3728], ["Mn", "3a", 0, 0, 0], ["As", "6c", 0, 0, 0.2445], ["Cl", "18h", 0.1544, 0.8456, 0.2092], ["Cl", "18h", 0.1621, 0.8379, 0.9589]], "relaxed_in": "r²SCAN+U+rVV10 (U = 1.7 eV on Mn)", "before_relaxation": {"source": "a guess, made by putting other elements into another crystal's structure, and relaxing or resizing it with learned potentials", "space_group": "R-3m", "cell": {"a": 7.503, "c": 36.45}, "sites": [["Cs", "6c", 0, 0, 0.1205], ["Cs", "6c", 0, 0, 0.3705], ["Mn", "3a", 0, 0, 0], ["As", "6c", 0, 0, 0.2469], ["Cl", "18h", 0.1483, 0.8517, 0.2118], ["Cl", "18h", 0.1586, 0.8414, 0.9595]]}}, "notes_on_the_results": {"notes": ["Through its 6 Cl, Mn shares corners with 6 As. Through its 6 Cl, As shares corners with 3 Mn. That count leaves out Cs.", "The magnetic order is undecided, since the lowest states are too close to rank with confidence. The spins lie 7.3 Å or more apart and hardly couple, so they would be paramagnetic at all but the lowest temperatures.", "The gap depends on the order: in r²SCAN+U+rVV10 and on the same k-points, another state, with a net moment of 5.0 μB per formula unit, has a gap that is 0.18 eV narrower.", "Occupations of the d shells' natural orbitals, out of 1 for each spin, with U = 1.7 eV on Mn: Mn, majority 1.00 × 3, 0.98 × 2 and minority 0.10 × 2, 0.03 × 3.", "Whether the band gap is direct is left open, since the calculated cell, of 38 atoms, is nearly 4 copies of a smaller one, whose bands it folds together."]}, "run_times": {"relaxation_and_ground_state": ["The learned potential PET-OMat, first guess at the structure, which DFT may not use (19 atoms): 10 s on 4 vCPUs (Intel Xeon).", "r²SCAN+U+rVV10 single point, 2 runs (19 atoms, spin-polarised): 7 s (16 k-points, light settings) and 16 s (25 k-points) on 4 vCPUs (AMD EPYC).", "r²SCAN+U+rVV10 single point, 7 runs (spin-polarised): from 4 s (19 atoms, 32 k-points, light settings) to 65 s (38 atoms, 64 k-points) on 16 vCPUs, summing to 2.3 min.", "r²SCAN+U+rVV10 relaxation (19 atoms, 25 k-points, spin-polarised, 7 steps): 18 s on 16 vCPUs (Intel Xeon).", "r²SCAN+U+rVV10 single point with band energies, 2 runs (38 atoms, 64 k-points, spin-polarised): 1.7 min (bands at 43 k-points) and 2.3 min (bands at 38 k-points) on 16 vCPUs (Intel Xeon).", "Together these used 1.8 vCPU-hours."]}}